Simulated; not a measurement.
{"formula": "SnNbS2", "space_group": "P6_3/mmc", "property": "phonon-limited electrical resistivity", "method": {"name": "Harmonic phonons and their coupling to the electrons by linear response in r²SCAN, without spin–orbit coupling, and then the Boltzmann equation, whose result our own script scales to the converged plasma energy", "program": "dft", "known_error": "In our tests it gave 0.35 to 1.6 times the measured resistivities of 37 compounds, and typically 0.85 times."}, "notes": ["The mesh of phonons stands for a supercell 13 Å wide. The electrons' smearing of 0.4 eV, with which the phonons were calculated, can hide a weak charge-density wave. For the sums over the Fermi surface, the phonons and their coupling were interpolated onto a much denser mesh.", "The resistivity that is given without an axis is the inverse of the conductivity's mean over directions, the mean free path is a mean too, and the plasma energy a root mean square.", "The wire is a square one along the best of three directions at right angles, whose walls scatter every electron diffusely. Wires in other directions may differ: in our two tests on cubic metals, they gave up to 7% more in NiAl, and about twice as much in ReO₃.", "In our tests on 20 superconductors, λ in r²SCAN was typically 1.5 times the value inferred from experiment."], "caution": "Some of these results are doubtful; see the notes after them.", "values": {"resistivity_300K_microohm_cm": 34, "resistivity_by_axis_300K_microohm_cm": {"a": 26, "c": 78}, "resistivity_rise_300K_percent_per_K": 0.36, "resistivity_77K_microohm_cm": 6.6, "resistivity_of_8nm_wire_along_best_of_three_axes_300K_microohm_cm": 38, "current_weighted_mean_free_path_300K_nm": 8.8, "drude_lifetime_300K_fs": 7.9, "electronic_thermal_conductivity_by_wiedemann_franz_300K_W_per_m_K": 22, "plasma_energy_eV": 4.3, "plasma_energy_by_axis_eV": {"a": 5.0, "c": 2.1}, "root_mean_square_fermi_speed_1e6_m_per_s": 0.75, "states_of_both_spins_at_fermi_level_per_eV_per_atom": 0.27, "electron_phonon_coupling_lambda": 0.55, "transport_electron_phonon_coupling": 0.59, "phonon_energy_below_which_half_of_the_transport_coupling_lies_meV": 9.6, "phonon_energy_below_which_half_of_the_resistivity_at_77K_lies_meV": 7.8}, "structure": {"cell": {"a": 3.345, "c": 17.426}, "sites": [["Sn", "2a", 0, 0, 0], ["Nb", "2c", "1/3", "2/3", 0.25], ["S", "4e", 0, 0, 0.161]], "relaxed_in": "r²SCAN", "starting_structure": "a measured one from the Crystallography Open Database"}, "ground_state": {"method": "r²SCAN", "program": "dft", "energy_above_hull_meV_per_atom": 0, "magnetic_order": "none"}, "notes_on_the_results": {"notes": ["The density of states is averaged over much less than 0.1 eV, and a mean over that range differs from it.", "In μΩ cm, the resistivity is 1207 times the transport coupling, λ_tr, over the square of the plasma energy in eV, times 0.96 for how fully 300 K excites the phonons, and times 0.91 for the rest: the current favours the states that scatter least, and the bands change within kT of the Fermi level. The rise with temperature and the value at 77 K are by Ziman's formula, which at 77 K lay 10 to 80% above the full Boltzmann equation in our tests.", "The mean free path isn't scaled to the converged plasma energy, and its convergence with the mesh for the Fermi surface wasn't checked. With an eighth of the points on the mesh for the Fermi surface, the resistivity comes out 14% higher, and changes by up to 16% along single directions, and the wire's differs by 6%. The density of states on the mesh for the Fermi surface is 7% below the converged one, so λ is probably about as much too low. The figure that is given for the states at the Fermi level is the converged one, and not the mesh's. There were 2 runs, in which the phonons' mesh, the k-points and the Fermi surface's mesh stood for supercells of the following widths. At 13, 27 and 80 Å, the Fermi surface wasn't well resolved, and λ was 0.56. The run at 13, 27 and 107 Å gave this result. The phonons' own mesh wasn't refined. At q = (0, 0, 0.5) and q = (0.5, 0, 0.5) in the reciprocal axes of the cell that is given, where a distortion would double the primitive cell, the phonons are merely interpolated, so an instability there could be missed."]}, "run_times": {"this_property": ["r²SCAN single point, 2 runs (8 atoms): 6 s (98 k-points) and 13 s (675 k-points) on 4 vCPUs (AMD EPYC).", "r²SCAN relaxation (8 atoms, 363 k-points, 5 steps): 13 s on 4 vCPUs (AMD EPYC).", "r²SCAN DFPT electron–phonon coupling with its ground state, Boltzmann resistivity and Eliashberg equations (8 atoms, 128 k-points, 16-point q-mesh, 3,456-point fine k- and q-mesh): 35 min on 16 vCPUs (AMD EPYC).", "r²SCAN DFPT electron–phonon coupling with its ground state, Boltzmann resistivity and Eliashberg equations (8 atoms, 128 k-points, 16-point q-mesh, 8,192-point fine k- and q-mesh): 17 min on 60 vCPUs (AMD EPYC).", "Together these used 26 vCPU-hours."]}}